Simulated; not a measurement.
{"property": "capture of carriers at a defect's level", "host": "α-quartz SiO₂", "formula": "SiO2", "space_group": "P3_221", "defect": "C on a site of Si next to Ga on a site of Si", "symbol": "C_Si–Ga_Si", "level": "(0/-1)", "method": "Every value is calculated by DFT, and not measured, in our plane-wave PAW DFT code. Each is under its method's name: the screened hybrid HSE06; DD-r²SCAN, which is r²SCAN with a share of 1/ε∞ = 0.417 of unscreened exact exchange; the middle-range hybrid HISS; or plain r²SCAN, whose gap is too narrow. The cell has 144 sites, on r²SCAN's lattice, with one mean-value k-point and smooth cutoffs centred on 510 eV (HSE06 and HISS) and 540 eV (DD-r²SCAN and r²SCAN). Each charge's start came from a search of many sites, shapes and spins in r²SCAN and HSE06, on an earlier build. HSE06 relaxed those starts. To find two states that a downhill path joins, one charge's structure is then given the other charge and relaxed. Each method relaxed both states at those spins, and followed each along the line through the minima, with closed shells kept unpolarised. Lower electronic states were searched for at both minima's structures, and not at the other points. The points take a looser SCF tolerance than the default, which moved a test's energy by under 0.2 meV. Where the carrier leaves its orbital on the defect, the difference of the two curves is extended as a straight line. Levels have Kumagai and Oba's correction (Phys. Rev. B 89, 195205), and count from that method's own band edges. The ions beyond the cell are added, as a second vibration that a point charge displaces, to the relaxation energies, Huang–Rhys factors, light, barriers and cross-sections. Cross-sections follow Alkauskas, Yan and Van de Walle (Phys. Rev. B 90, 075202), on each method's anharmonic curves. All take HSE06's electron–phonon coupling with the bands within 26 meV of the edge, uncorrected for the cell's charge, and a point charge's Sommerfeld factor at HSE06's harmonic mean mass. That analysis is by our own code. There is no spin–orbit coupling, dispersion term, vibrational entropy or narrowing of the gap by vibrations.", "lab_check": {"result": "This kind missed most of the marks that were set before it was compared with measurements. Only its levels passed. The figures are HSE06's, mostly for Si, Ge and GaN, and no gate oxide or silicon nitride was checked.", "levels": "Passed in HSE06 and DD-r²SCAN, and missed in the other two. 55 of 57 were found, and missed by 0.13 eV on average (10% of the gap), and by up to 0.67. DD-r²SCAN's missed by 0.13, HISS's by 0.18 and r²SCAN's by 0.28. Differences within a host missed by 0.14 eV, which is 90% of their mean size, though those over 0.2 eV had the right sign in 93% of pairs. The only three in oxides (Ga₂O₃ and ZnO) were all about 0.4 eV too shallow (34 to 71% of their depth). HSE06's gaps of GaN and AlN are 8% too narrow, and the other hybrids' 5 to 16% too wide. Oxides' gaps may be further off.", "relaxation_energies": "Missed. 20 were too large by 0.17 eV on average (53% of the measured mean), as an offset and not a factor, and the other hybrids' were larger still. In GaN about 0.07 eV of that comes from how the measured ones are defined. Changes within a host were good to 28%, and those over 0.1 eV had the right sign in 96% of pairs. Ten phonon energies were 37% too low, largely as they leave out the ions beyond the cell.", "light": "Missed. All 16 energies were too low, by 0.45 eV on average (17%; DD-r²SCAN's missed by 12% and HISS's by 11%) and by up to 1.3 in ZnO, though changes over 0.2 eV within a host all had the right sign. Ten widths in GaN were within 11% on average, but their order was unreliable.", "cross_sections": "Missed badly. 30 of 44 got a value. The 16 that release under three times their relaxation energy were off by a median factor of 10, and by up to 10⁵. The other 14 were off by a median factor of about 6,000, and by up to 10¹⁰ or more, nearly all too low, as were all 7 at attractive centres.", "barriers": "Missed. The cross-sections' own had a value for only 11, which missed by 0.02 eV on average, or as much as their size. Of the 16 classical barriers on the curves, 8 were under 0.1 eV, and the rest were 0.12 to 2.3 eV. So a high barrier or a small cross-section here doesn't show that the real capture is slow."}, "known_error": "A random sample, of 69 levels of 25 defects, was repeated in HSE06 in a cell about twice as large, at one k-point. In gaps over 2 eV the levels moved by 0.3% of the gap on average, the relaxation energies by 1.5% of their mean and the barriers by 5% of theirs. In narrower gaps those were 1.3%, 7% and 27%, the last mostly in a few cases. Cross-sections typically moved under twofold, but at worst by over 10⁵ (in Ge). By the later, fuller set of those repeats, about one in nine distances between the minima, and one in seven Huang–Rhys factors, moved by 10% or more. Searching 26 crossings in all coordinates changed their barriers by about 20% of their mean, and lowered 5 by over 0.1 eV. In a small cell, VASP's HSE06 repeated 172 sums of the two relaxation energies to 0.3% of their mean in the wider gaps, and to 0.5% in the narrower. In one more it ended in another electronic state, and was 55% higher. A barrier that rests on an extended curve is rough. Searching 61 defects again, with three times the random moves, found a lower state at 7 of their 183 stable charges (4%).", "definitions": "Q is the mass-weighted distance along the straight line from the higher charge's minimum (x = 0) to the lower's (x = 1). A charge's relaxation energy is its energy at the other's structure above its own minimum. Its phonon energy is from the cell's curvature along Q about that minimum, and its Huang–Rhys factor counts the phonons in its relaxation. A barrier on the curves is the least classical energy at which the two states meet, with the carrier at its band's edge. Tunnelling or a crossing off the line can make a real activation energy far lower, and a repulsive centre's field adds to it. Marcus's is (released − λ)²/4λ, for the mean relaxation energy λ, where the two are within twofold. A capture is inverted if it releases more than the final charge's relaxation energy. Light's energies are vertical ones, between the level and that band's edge. They're given where they lie in the gap and both charges keep the carrier on the defect, and don't show that it glows. A width is at half height, for a Gaussian. It takes one vibration along the line for all those in the cell, and so is narrower than they would give wherever soft and stiff ones both take part. A cross-section is for direct capture by many phonons alone, into one final structure, and is the coefficient over √(3kT/m), with the density-of-states mass. It leaves out capture through excited or hydrogen-like states, other vibrations, Auger capture and light, so a real one can be far larger. The carrier is taken to be in its band, though many oxides trap holes by themselves. A host's atom between the sites, with an empty site beside it, has sometimes just swung aside by about 1 Å, with its bonds whole. A small v is a vacancy.", "notes_with_values_in_HSE06_unless_they_name_another_method": ["Some of these results are doubtful; see the notes after them."], "band_gap_eV": {"HSE06": 7.82, "DD-r²SCAN": 10.58, "HISS": 8.97, "r²SCAN": 6.61}, "level_above_valence_band_eV": {"HSE06": 2.24, "DD-r²SCAN": 4.14, "HISS": 2.9, "r²SCAN": 1.45}, "distance_between_the_minima_u½Å": {"HSE06": 6.36, "DD-r²SCAN": 6.61, "HISS": 6.48, "r²SCAN": 6.23}, "longest_move_of_an_atom_Å": {"HSE06": 0.76, "DD-r²SCAN": 0.78, "HISS": 0.77, "r²SCAN": 0.76}, "part_of_each_relaxation_energy_from_ions_beyond_the_cell_eV": 0.33, "states": [{"charge": 0, "net_spin_μB": 1, "structure_in_HSE06": "One Ga lies on a 4-fold site of Si, with 4 O at 1.77 to 1.95 Å. One C lies 0.75 Å from a 4-fold site of Si, with 3 O at 1.23 to 1.30 Å. Those two atoms are 3.10 Å apart.", "relaxation_is_a_rough_one_from_an_extended_curve_in": "r²SCAN", "relaxation_energy_eV": {"HSE06": 1.64, "DD-r²SCAN": 2.31, "HISS": 2.12, "r²SCAN": 2.0}, "phonon_energy_meV": {"HSE06": 28, "DD-r²SCAN": 28, "HISS": 28, "r²SCAN": 27}, "Huang_Rhys_factor": {"HSE06": 50.0, "DD-r²SCAN": 73.0, "HISS": 66.0, "r²SCAN": 64.0}}, {"charge": -1, "net_spin_μB": 0, "structure_in_HSE06": "One Ga lies on a 4-fold site of Si, with 4 O at 1.79 to 1.84 Å. One C lies on a 4-fold site of Si, with 4 O at 1.32 to 1.42 Å. Those two atoms are 2.95 Å apart.", "relaxation_energy_eV": {"HSE06": 2.3, "DD-r²SCAN": 2.42, "HISS": 2.46, "r²SCAN": 2.1}, "phonon_energy_meV": {"HSE06": 63, "DD-r²SCAN": 65, "HISS": 66, "r²SCAN": 59}, "Huang_Rhys_factor": {"HSE06": 34.0, "DD-r²SCAN": 35.0, "HISS": 35.0, "r²SCAN": 33.0}}], "electron_capture": {"reaction": "C_Si–Ga_Si(0) + e⁻ → C_Si–Ga_Si(-1)", "centre": "neutral", "energy_released_eV": {"HSE06": 5.59, "DD-r²SCAN": 6.44, "HISS": 6.07, "r²SCAN": 5.16}, "barrier_on_the_curves_eV": {"HSE06": "not found, as the level stops moving", "DD-r²SCAN": "not found, as the level stops moving", "HISS": "not found, as the level stops moving", "r²SCAN": "over 2.5"}, "Marcus's_barrier_eV": {"HSE06": 1.66, "DD-r²SCAN": 1.77, "HISS": 1.56, "r²SCAN": 1.18}, "emitted_light_eV": {"HSE06": 3.29, "DD-r²SCAN": 4.03, "HISS": 3.62, "r²SCAN": 3.06}, "its_width_at_0_K_eV": {"HSE06": 0.53, "DD-r²SCAN": 0.53, "HISS": 0.53, "r²SCAN": 0.52}, "absorbed_light_that_frees_the_carrier_eV": {"HSE06": 7.23, "DD-r²SCAN": 8.75, "HISS": 8.19}, "doubts_on_the_cross_section": "The coupling along the line is very weak, as it is where symmetry forbids it, so other vibrations, or a band just past the edge, may carry the capture.", "direct_multiphonon_cross_section_at_300_K_cm²": {"r²SCAN": "under 1e-24"}, "in_HSE06": {"coupling_eV_per_u½Å": 0.004, "coupling_taken_at": "C_Si–Ga_Si(0)", "Sommerfeld_factor_at_300_K": 1.0}}, "hole_capture": {"reaction": "C_Si–Ga_Si(-1) + h⁺ → C_Si–Ga_Si(0)", "centre": "attractive", "energy_released_eV": {"HSE06": 2.24, "DD-r²SCAN": 4.14, "HISS": 2.9, "r²SCAN": 1.45}, "barrier_rests_on_an_extended_curve_in": "DD-r²SCAN, HISS and r²SCAN", "barrier_on_the_curves_eV": {"HSE06": "not found, as the level stops moving", "DD-r²SCAN": "0.2 to 0.3, by where the extension begins", "HISS": 0.01, "r²SCAN": "0.0 to 0.2, by where the extension begins"}, "Marcus's_barrier_eV": {"HSE06": 0.01, "DD-r²SCAN": 0.33, "HISS": 0.04, "r²SCAN": 0.04}, "emitted_light_eV": {"HSE06": 0.6, "DD-r²SCAN": 1.83, "HISS": 0.78}, "absorbed_light_that_frees_the_carrier_eV": {"HSE06": 4.54, "DD-r²SCAN": 6.55, "HISS": 5.36, "r²SCAN": 3.55}, "doubts_on_the_cross_section": "An attractive centre often captures much faster through its hydrogen-like states. A value over 1.0e-14 cm² passes what s-wave scattering allows at 300 K, so it only shows that the capture is very fast.", "direct_multiphonon_cross_section_at_300_K_cm²": {"HISS": 1.5e-12}, "in_HSE06": {"coupling_eV_per_u½Å": 0.013, "coupling_taken_at": "C_Si–Ga_Si(0)", "Sommerfeld_factor_at_300_K": 63.0}}, "agreement_between_methods": {"the_level_lies": {"in the gap's lower half": "HSE06, DD-r²SCAN, HISS and r²SCAN"}, "the_electron's_capture_is": {"inverted": "HSE06, DD-r²SCAN, HISS and r²SCAN"}, "the_hole's_capture_is": {"inverted": "HSE06, DD-r²SCAN and HISS", "not inverted": "r²SCAN"}, "range_of_λ_among_the_hybrids_as_percent_of_its_mean": 18}, "atoms_in_HSE06": {"orbital_that_takes_the_carrier": "By Löwdin's projections at x = 0.43 and one k-point, which can make like atoms differ, it has 86% on O7 (mostly p) and 5% on O8 (mostly p), and 1% on the half of the atoms that is furthest from the defect.", "bonds_and_near_distances_that_change_most_Å_from_0_to_-1": ["O7–C1 2.568 → 1.416", "O3–C1 1.304 → 1.415", "O1–Ga1 1.951 → 1.843", "O2–C1 1.294 → 1.401", "O1–C1 1.228 → 1.319", "Si1–O2 1.672 → 1.613"], "columns": "atom | place at x = 0, in Å from the defect's middle | move to x = 1, in Å | moments at x = 0 and 1, in μB | Bader charges likewise", "nearest_atoms": ["Ga1 | 0.99 0.27 -1.16 | -0.15 -0.02 0.06 | 0.00 0.00 | 2.09 2.08", "C1 | -0.99 -0.27 1.16 | -0.51 0.29 -0.48 | 0.00 0.00 | 2.48 2.30", "O1 | -0.05 -0.33 0.37 | -0.20 0.15 -0.05 | 0.00 0.00 | -1.30 -1.30", "O2 | -1.72 -1.32 1.35 | -0.32 0.13 -0.21 | 0.00 0.00 | -1.43 -1.44", "O3 | -1.30 0.79 1.86 | -0.31 0.20 -0.15 | 0.01 0.00 | -1.42 -1.41", "O4 | 0.28 1.79 -1.72 | 0.05 0.03 -0.08 | 0.00 0.00 | -1.52 -1.54", "O5 | 2.61 0.53 -0.47 | -0.10 -0.01 0.00 | 0.00 0.00 | -1.53 -1.55", "O6 | 0.92 -1.03 -2.38 | 0.03 0.02 -0.01 | 0.00 0.00 | -1.52 -1.54", "O7 | -2.52 0.59 -0.72 | 0.20 -0.12 0.32 | 0.87 0.00 | -0.86 -1.42", "Si1 | -2.83 -1.99 2.42 | -0.01 0.05 -0.09 | 0.00 0.00 | 3.35 3.35", "O8 | -3.83 -0.94 -2.34 | 0.09 -0.02 0.15 | 0.04 0.00 | -1.65 -1.68", "O9 | -4.68 1.53 -1.90 | 0.40 0.00 0.08 | 0.01 0.00 | -1.68 -1.67"]}, "curves_in_HSE06": {"columns": "x | Q in u½Å | the cell's energy in eV above its own minimum, of C_Si–Ga_Si(0) | of C_Si–Ga_Si(-1). Brackets mark a point that the curve leaves out, as one charge's electrons are changing their state there or before it, and a dash one that wasn't obtained.", "points": ["-0.82 | -5.22 | 2.596 | 5.703", "-0.60 | -3.84 | 1.401 | 4.272", "-0.40 | -2.53 | 0.604 | 3.225", "-0.20 | -1.26 | 0.147 | 2.482", "0.00 | 0.00 | 0.000 | 1.969", "0.14 | 0.91 | 0.075 | 1.692", "0.29 | 1.82 | 0.289 | 1.447", "0.43 | 2.73 | 0.620 | 1.194", "0.57 | 3.63 | 1.027 | 0.901", "0.71 | 4.54 | 1.422 | 0.558", "0.86 | 5.45 | (1.497) | 0.201", "1.00 | 6.36 | (1.306) | 0.000", "1.13 | 7.20 | (1.600) | 0.376", "1.16 | 7.39 | (1.817) | 0.616", "1.23 | 7.80 | (2.597) | 1.453", "1.28 | 8.15 | (3.764) | 2.677"]}, "host_crystal": {"primitive_cell_Å": ["4.9192 0.0000 0.0000", "-2.4596 4.2602 0.0000", "0.0000 0.0000 5.4160"], "supercell_matrix": [[-2, 1, 0], [-2, -3, 0], [2, 1, 2]], "nearest_image_Å": 13, "means_over_directions_in_r²SCAN": {"optical_permittivity": 2.4, "static_permittivity": 4.5, "mean_longitudinal_optical_phonon_meV": 124}, "masses_of_one_band_and_valley_in_HSE06": {"electron": {"density_of_states": 0.49, "harmonic_mean": 0.49}, "hole": {"density_of_states": 4.2, "harmonic_mean": 3.0}}}, "notes_on_the_results": {"notes_with_values_in_HSE06_unless_they_name_another_method": ["This C_Si–Ga_Si(-1) lies 0.11 eV above the lowest that was found at that charge, and so is metastable. The level between the two charges' lowest states is at 2.12 eV from the valence band's edge.", "In HSE06, DD-r²SCAN and HISS the level stops moving along the line before it reaches the conduction band. An excited state, which an extended curve may follow, or other motions could still take it there, so this doesn't show that electrons are captured slowly.", "In HSE06 the level stops moving along the line before it reaches the valence band. An excited state, which an extended curve may follow, or other motions could still take it there, so this doesn't show that holes are captured slowly.", "In HSE06, DD-r²SCAN, HISS and r²SCAN the carrier changes its orbital on the defect between the minima. The curves keep to one orbital, so barriers beyond that change are less sure.", "In HSE06, DD-r²SCAN, HISS and r²SCAN an atom moves by over 0.6 Å, so one straight vibration describes the change only roughly.", "In r²SCAN the bound on the electron's barrier holds only on this straight line. Two parabolas with the mean relaxation energy would cross at under half that height, so a bent path may be far lower.", "A level that involves a strongly relaxed state can depend on the cell. "]}, "run_times": ["HSE06 relaxation and search for lower electronic states in our DFT code, 4 runs (144 atoms): 21 to 50 s each on one H100.", "HSE06 in our DFT code: both charges' relaxations, the points of both curves, and the searches for lower electronic states (144 atoms): 215 s on one H100.", "HSE06 relaxation of the perfect supercell, and band edges in the primitive cell, in our DFT code (144 atoms): 15 s on one H200.", "HSE06 electron–phonon couplings with the band edges in our DFT code (144 atoms): 103 s on one H100.", "DD-r²SCAN in our DFT code: both charges' relaxations, the points of both curves, and the searches for lower electronic states (144 atoms): 276 s on one H100.", "DD-r²SCAN relaxation of the perfect supercell, and band edges in the primitive cell, in our DFT code (144 atoms): 14 s on one H200.", "HISS in our DFT code: both charges' relaxations, the points of both curves, and the searches for lower electronic states (144 atoms): 372 s on one H100.", "HISS relaxation of the perfect supercell, and band edges in the primitive cell, in our DFT code (144 atoms): 24 s on one H200.", "r²SCAN in our DFT code: both charges' relaxations, the points of both curves, and the searches for lower electronic states (144 atoms): 746 s on 32 vCPUs (AMD EPYC 9755).", "r²SCAN relaxation of the perfect supercell, and band edges in the primitive cell, in our DFT code (144 atoms): 10 s on 32 vCPUs (AMD EPYC)."]}